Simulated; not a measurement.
{"formula": "AgSbSBr2", "space_group": "Cmcm", "property": "electric field gradients and quadrupole couplings", "method": {"name": "r²SCAN+rVV10", "program": "dft", "known_error": "In our tests on 74 crystals, 83 quadrupole couplings of various elements lay typically 10% from the measured ones, and within 25% four times in five, though small ones can be far off."}, "notes": ["The gradients are for atoms at rest. Vzz is the tensor's principal value of largest size. A coupling is the size of eQVzz/h, for the isotope's tabulated quadrupole moment Q (Stone, IAEA, INDC(NDS)-0833, 2021).", "Spin–orbit coupling is left out, which can move the gradients at and beside Sb. In our tests it moved some heavy elements' by next to nothing, and Bi's in Bi₂Se₃ by over half.", "The remaining notes are on the crystal's structure and ground state.", "r²SCAN+rVV10 puts Cu's and Ag's filled d levels too high, so such a compound's gap is typically 1 to 2 eV too narrow, and can close."], "caution": "Some of these results are doubtful; see the notes after them.", "values": {"sites": {"Ag": {"Vzz_1e21_V_per_m2": -9.87, "asymmetry": 0.37}, "Sb": {"Vzz_1e21_V_per_m2": 14.6, "asymmetry": 0.99, "isotope": "121Sb", "quadrupole_coupling_size_MHz": 192, "highest_NQR_line_MHz": 51.0}, "S": {"Vzz_1e21_V_per_m2": -11.4, "asymmetry": 0.44, "isotope": "33S", "quadrupole_coupling_size_MHz": 19.2, "highest_NQR_line_MHz": 9.88}, "Br": {"Vzz_1e21_V_per_m2": 18.5, "asymmetry": 0.65, "Vzz_axis": "towards a neighbouring Sb", "isotope": "79Br", "quadrupole_coupling_size_MHz": 138, "highest_NQR_line_MHz": 73.6}}}, "structure": {"cell": {"a": 3.921, "b": 14.362, "c": 9.064}, "sites": [["Ag", "4a", 0, 0, 0], ["Sb", "4c", 0, 0.3072, 0.25], ["S", "4c", 0, 0.9232, 0.25], ["Br", "8f", 0, 0.35, 0.5586]], "relaxed_in": "r²SCAN+rVV10", "starting_structure": "a calculated one, made by putting other elements into a structure from the Materials Project or the Crystallography Open Database and relaxing it with the learned potential PET-OMat"}, "ground_state": {"method": "r²SCAN+rVV10", "program": "dft", "energy_above_hull_meV_per_atom": 28, "magnetic_order": "none"}, "notes_on_the_results": {"notes": ["By Löwdin's projections, Br's p orbital along the axis of Vzz holds 1.67 electrons, and the two across it 1.88 each on average. These counts move charge from anions to cations, so they compare only between sites with like neighbours, and to about 0.03 electron. In our tests such counts followed large changes of a gradient, but not always those of about 10%.", "Where the asymmetry is near 1, Vzz's sign and axis say little."]}, "run_times": {"this_property": ["r²SCAN+rVV10 single point with electric field gradients (10 atoms, 160 k-points): 35 s on 4 vCPUs (Intel Xeon).", "r²SCAN+rVV10 single point (10 atoms, 160 k-points): 38 s on 4 vCPUs (Intel Xeon).", "Together these used 4.9 vCPU-minutes."]}}